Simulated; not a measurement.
{"formula": "CaIn2F6", "space_group": "C2/c", "property": "relaxed structure and formation energy", "method": {"name": "r²SCAN", "program": "dft", "known_error": "On oxides and halides in our tests, it missed measured formation enthalpies by 0.07 eV per atom and volumes by 1% on average. Its competing phases and elements may have used one too. Put on one zero, their energies agreed within 0.13 meV per atom in nine of ten, but about one magnetic run in fifty ended in another state."}, "notes": ["A learned potential took the relaxation's first steps, and DFT finished it. No distortion of lower symmetry was looked for, except any that an order of spins or orbitals brings, so the crystal may be unstable against one.", "The hull is built from a list of measured and predicted phases of these elements, in the same method. Most of those were relaxed by a learned potential and then loosely by DFT, which in a few left the potential's cell as it was.", "A label such as F1 counts that element's sites, in the structure's order.", "The formation energy is relative to fcc Ca, tetragonal In and F₂ molecules.", "Our list of phases has no other structure of this formula, so none was compared.", "The gap of a halide in r²SCAN is typically 25 to 35% too narrow, by our tests."], "values": {"formation_energy_eV_per_atom": -3.05, "energy_above_hull_meV_per_atom": 30, "cohesive_energy_eV_per_atom": 4.4, "band_gap_eV": 3.33, "gap_is_direct": false, "least_direct_gap_eV": 3.42, "density_g_per_cm3": 4.97, "volume_Å3_per_atom": 14.25, "magnetic_order": "none", "dimensions_of_bonding": 3, "is_polar": false, "nearest_neighbours_Å": {"In–F": 2.11, "Ca–F": 2.25}, "neighbours": {"Ca": "8 F at 2.25 to 2.56 Å", "In": "5 F at 2.11 to 2.35 Å and 1 In at 2.73 Å", "F1": "2 In at 2.23 and 2.28 Å and 1 Ca at 2.32 Å", "F2": "2 In at 2.11 and 2.35 Å and 1 Ca at 2.36 Å", "F3": "1 In at 2.14 Å and 2 Ca at 2.25 and 2.56 Å"}, "shortest_distances_of_other_pairs_Å": {"Ca–In": 3.72, "Ca–Ca": 3.86}, "lowest_mixture_of_other_formulas": [{"formula": "InF2", "space_group": "C2/c", "share_of_atoms": 0.667, "formation_energy_eV_per_atom": -2.498, "structure_is_from": "Alexandria"}, {"formula": "CaF2", "space_group": "Fm-3m", "share_of_atoms": 0.333, "formation_energy_eV_per_atom": -4.245, "structure_is_from": "the Materials Project"}], "energy_above_that_mixture_meV_per_atom": 30}, "structure": {"cell": {"a": 7.491, "b": 13.956, "c": 5.615, "beta": 119.05}, "sites": [["Ca", "4e", 0, 0.0949, 0.25], ["In", "8f", 0.1176, 0.356, 0.0274], ["F", "8f", 0.1154, 0.1962, 0.0248], ["F", "8f", 0.1803, 0.3401, 0.4349], ["F", "8f", 0.1859, 0.0299, 0.7374]], "relaxed_in": "r²SCAN", "before_relaxation": {"source": "a calculated one from the Alexandria database", "space_group": "C2/c", "cell": {"a": 7.687, "b": 13.923, "c": 5.707, "beta": 119.15}, "sites": [["Ca", "4e", 0, 0.0959, 0.25], ["In", "8f", 0.1159, 0.3567, 0.0263], ["F", "8f", 0.1183, 0.1952, 0.0273], ["F", "8f", 0.179, 0.3415, 0.4343], ["F", "8f", 0.1875, 0.0281, 0.7405]]}}, "notes_on_the_results": {"notes": ["Through its 8 F, Ca shares edges with 2 Ca and 2 In, and corners with 8 In. Through its 5 F, In shares edges with 1 Ca and 2 In, and corners with 4 Ca.", "No moments survive from a start with parallel spins.", "The band gap is indirect, from a point near k = (0.35, 0, −0.3) to a point near k = (0.81, 0, −0.49). The least direct gap lies at a point near k = (0.52, 0, −0.43). Here k is in the reciprocal axes of the conventional cell."]}, "run_times": {"relaxation_and_ground_state": ["The learned potential PET-MAD, first guess at the structure, which DFT may not use (18 atoms): 12 s on 4 vCPUs (AMD EPYC).", "r²SCAN single point (18 atoms, 36 k-points, spin-polarised): 16 s on 4 vCPUs (AMD EPYC).", "r²SCAN single point (18 atoms, 175 k-points): 11 s on 16 vCPUs (AMD EPYC).", "r²SCAN relaxation (18 atoms, 36 k-points, 8 steps): 11 s on 16 vCPUs (AMD EPYC).", "r²SCAN single point with band energies, 2 runs (18 atoms, 36 k-points): 5 s (bands at 39 k-points) and 11 s (bands at 104 k-points) on 16 vCPUs (AMD EPYC).", "r²SCAN single point with band energies (18 atoms, 36 k-points, bands at 15 k-points): 13 s on 4 vCPUs (AMD EPYC).", "Together these used 13 vCPU-minutes."]}}